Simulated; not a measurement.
{"formula": "CoS", "space_group": "P6_3/mmc", "property": "orbital make-up of the electronic states", "method": {"name": "r²SCAN, with Löwdin's projections of the states", "program": "our DFT code", "known_error": "In our tests on 61 crystals, our DFT code and VASP agreed within 0.05 eV on a centre and 1 point on a share nine times in ten, but another choice of orbitals often changes a share by 10 to 60% of itself, and typically moves a centre by 0.1 eV, or by 0.3 for an early metal's d and 0.7 for a metal's p."}, "notes": ["Our DFT code projects the states on free atoms' orbitals, made orthogonal by Löwdin's method, and our own script averages over energy, so counts and shares are approximate.", "A shell's centre is the mean energy of the middle 80% of its filled states, over all its element's atoms, and its marks are the means around their 10% and 90% points. Its count includes its share of the bonds, so a formally empty shell has one too.", "Energies are from the Fermi level, and states are counted down to −12 eV, or −17 for S 3p. A shell may have gaps between its marks, so its centre is a mean and needn't be a level. Weight in a distant band can pull a mark far out, and the centre too.", "Densities of states are of both spins, and are converged to about 5%, except beside narrow peaks and in dips. Those at the Fermi level are averaged over about 0.1 eV, so beside a steep edge they take in its tail.", "The rest of the states lies in shells that aren't named, such as most elements' outer s, or in no orbital, as between the atoms. Most metals' empty p shells aren't projected on, so their neighbours' counts and shares take in part of that weight.", "The remaining notes are on the crystal's structure and ground state.", "A real form can lie above another if it is made at high pressure or temperature. DFT can also misrank two forms, as r²SCAN puts rutile above anatase, and hcp Co above bcc.", "A non-collinear magnetic order, of which none was calculated, may be lower.", "Without a U, r²SCAN can turn an insulating sulfide or selenide with moments into a metal, as r²SCAN did GaV₄S₈ in our tests, though most such metals had no gap in HSE06 either.", "r²SCAN can give a metal moments that are too large, or that the real one lacks, and can choose the wrong order."], "caution": "The crystal's structure or ground state is in some doubt; see the notes after the results.", "values": {"filled_shells": {"Co 3d": {"electrons_per_atom": 7.7, "centre_eV": -1.99, "lower_mark_eV": -4.9, "upper_mark_eV": -0.6}, "S 3p": {"electrons_per_atom": 4.7, "centre_eV": -4.99, "lower_mark_eV": -7.3, "upper_mark_eV": -1.5}}, "states_at_the_fermi_level_per_eV_per_atom": 0.52, "mean_states_per_eV_per_atom_in_ranges_from_the_fermi_level": {"−1.5 to 0 eV": 1.36, "−0.3 to 0 eV": 0.53, "0 to 0.3 eV": 0.56, "0 to 1.5 eV": 0.41}, "shares_at_the_fermi_level_percent": {"Co 3d": 67, "S 3p": 29, "the rest": 3}, "states_at_the_fermi_level_per_eV_per_atom_of_its_element": {"Co 3d": 0.7, "S 3p": 0.31}}, "structure": {"cell": {"a": 3.419, "c": 5.168}, "sites": [["Co", "2a", 0, 0, 0], ["S", "2c", "1/3", "2/3", 0.25]], "relaxed_in": "r²SCAN", "starting_structure": "a calculated one from the Materials Project"}, "ground_state": {"method": "r²SCAN", "program": "our DFT code", "energy_above_hull_meV_per_atom": 139, "magnetic_order": "antiferromagnetic"}, "notes_on_the_results": {"notes": ["Within 1.5 eV of the Fermi level the density of states, per eV and atom and averaged over about 0.1 eV, is highest (2.18) at −1.25 eV. It stays above half of that from −1.88 to −0.48 eV. Within 1.5 eV of the Fermi level it is lowest (0.051) at +1.10 eV.", "The remaining notes are on the crystal's structure and ground state.", "The crystal lies 139 meV per atom above another structure of this formula, one from our own calculations in space group F-43m.", "In its magnetic order, a distortion strains the crystal by up to 0.2% and shifts atoms by up to 0.02 Å, which is averaged out in the structure that is given."]}, "run_times": {"this_property": ["Our DFT code, r²SCAN single point with density of states (8 atoms, 420 k-points, 2,717-point k-mesh for the density of states, spin-polarised): 30 s on 16 vCPUs (AMD EPYC)."]}}